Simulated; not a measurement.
{"formula": "Pd3Ag", "space_group": "I4/mmm", "property": "plasma frequency and Fermi velocity", "method": {"name": "r²SCAN", "program": "The DFT code and BoltzTraP2 26.3.1", "known_error": "In our tests on 28 metals, its plasma frequencies missed the measured ones by 13% in the median and were mostly too high, most of all in the magnets Fe and FeSn, at 1.7 and 2.6 times the measured."}, "notes": ["BoltzTraP2 interpolated the bands from 1881 irreducible k-points. The sums over the Fermi surface are at 300 K, without spin–orbit coupling. The plasma frequency is Drude's, unscreened. All electrons are taken to have one mean free path λ, which isn't calculated. Correlations that make electrons heavier are left out.", "These are the figures of the magnetic order that is given, and can change much with that order."], "caution": "The crystal's structure or ground state is in some doubt; see the notes after the results.", "values": {"plasma_frequency_eV": 4.77, "rms_fermi_velocity_1e5_m_per_s": 3.63, "resistivity_times_mean_free_path_1e-16_ohm_m2": 10.8, "lowest_plasma_frequency_eV": 4.21, "highest_plasma_frequency_eV": 5.03, "resistivity_times_mean_free_path_along_best_axis_1e-16_ohm_m2": 10.0, "resistivity_times_mean_free_path_along_worst_axis_1e-16_ohm_m2": 12.7, "spin_polarisation_of_current_percent": 16}, "structure": {"cell": {"a": 3.937, "c": 7.985}, "sites": [["Pd", "2a", 0, 0, 0], ["Pd", "4d", 0, 0.5, 0.25], ["Ag", "2b", 0, 0, 0.5]], "relaxed_in": "r²SCAN", "starting_structure": "a calculated one from the Alexandria database"}, "ground_state": {"method": "r²SCAN", "program": "dft", "energy_above_hull_meV_per_atom": 15, "magnetic_order": "ferromagnetic", "kind_of_order_is_decided_in_this_method": false}, "notes_on_the_results": {"notes": ["The plasma frequency is 5.03 eV in the ab plane and 4.21 along c, with a root mean square of 4.77.", "The resistivity times λ is 10.0 × 10⁻¹⁶ Ω m² in the ab plane and 12.7 along c, with a harmonic mean of 10.8.", "The mean plasma frequency is 3.63 eV for the majority spin and 3.10 eV for the minority spin, which add in squares. In these sums the two spins have 0.19 and 0.83 states per eV and atom, with root-mean-square velocities of 6.46 and 2.61 × 10⁵ m/s. With one relaxation time, the current's spin polarisation is 16%, in favour of the majority spin.", "The remaining notes are on the crystal's structure and ground state.", "The magnetic order is undecided, since the lowest states are too close to rank with confidence. DFT often gives a metal weak moments that the real one lacks, so this one's may not be real."]}, "run_times": {"this_property": ["r²SCAN single point with band energies, 9 runs (4 atoms, 3,456 k-points, spin-polarised): from 10 s (bands at 627 k-points) to 25 s (bands at 301 k-points) on 16 vCPUs, summing to 2.5 min.", "BoltzTraP2, band interpolation and Boltzmann transport, 4 runs (4 atoms, 11 bands): from 21 s (114 irreducible k-points) to 40 s (1,881 irreducible k-points) on 4 vCPUs (AMD EPYC), summing to 1.9 min.", "Together these used 48 vCPU-minutes."]}}